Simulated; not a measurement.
{"formula": "Mg3IrZn2", "space_group": "P2/m", "property": "optical response and colour of a metal", "method": {"name": "r²SCAN", "program": "dft", "known_error": "In our tests on 21 metals, its reflectance near 633 nm missed the measured one by 4 percentage points in the median, but by 19 to 28 in copper, TiN and AuAl₂, and in an earlier test by 38 in VN."}, "notes": ["The spectrum is that of independent particles, without local fields or spin–orbit coupling. The free electrons' damping isn't calculated, but taken as 0.1 eV. The transitions between bands are smeared by 0.1 eV, and their lifetimes, which would smooth peaks and dips, are left out.", "A reflectance is a flat surface's at normal incidence, and the colour is that of its mirror reflection in daylight. They and ε are means over polarisations. The film is free-standing and has that mean ε, and the sunlight is AM1.5G. The sphere is far smaller than the wavelength, and a value for a range is a mean over photon energy.", "The lowest plasmon is taken as the first energy at which ε₁ rises through zero with an ε₂ under 2, or under 5 if that zero is sharp. The strongest peak of energy loss can lie far higher. Over 8 eV ε₁ often grazes zero, so the plasmon can be many eV wide, and another zero could have counted. Its energy hasn't been tested against measurement."], "values": {"unscreened_plasma_energy_of_free_electrons_eV": 5.93, "least_unscreened_plasma_energy_over_polarisations_eV": 4.81, "polarisation_of_plasmon_and_onset": "in the direction in which the crystal conducts best", "lowest_plasmon_eV": 13.83, "interband_onset_eV": null, "reflectance_percent": {"450 nm": 64, "550 nm": 70, "633 nm": 72, "650 nm": 72}, "permittivity_at_633_nm": {"ε1": -17, "ε2": 25}, "interband_ε2": {"0.5 eV": 49, "0.75 eV": 51, "1 eV": 46, "1.25 eV": 44, "1.5 eV": 33, "2 eV": 23, "3 eV": 12, "5 eV": 4.7}, "plasmonic_quality_−ε1/ε2_at_633_nm": 0.67, "colour_CIELAB": {"L*": 87, "a*": 0, "b*": 5, "C*": 5}, "sunlight_absorbed_by_an_opaque_piece_percent": 29, "daylight_through_a_10_nm_film_percent": 20, "width_of_hyperbolic_range_eV": 0.0, "absorption_of_a_small_sphere_in_water_um2_per_um3": {"400 to 700 nm": 14, "700 to 1350 nm": 3.3}, "mean_interband_ε2_from_800_to_2500_nm": 46}, "structure": {"cell": {"a": 4.441, "b": 3.216, "c": 7.109, "beta": 108.07}, "sites": [["Mg", "1a", 0, 0, 0], ["Mg", "2m", 0.3364, 0, 0.6781], ["Ir", "1e", 0.5, 0.5, 0], ["Zn", "2n", 0.1651, 0.5, 0.3222]], "relaxed_in": "r²SCAN", "starting_structure": "a calculated one from the Alexandria database"}, "ground_state": {"method": "r²SCAN", "program": "dft", "energy_above_hull_meV_per_atom": 112, "magnetic_order": "none"}, "notes_on_the_results": {"notes": ["The free electrons' plasma energy is 5.93 eV (6.9 along a, 5.8 perpendicular to the ab plane and 4.8 along b). The plasmon is given for light polarised in the direction in which the crystal conducts best. With the transitions between bands, the lowest plasmon lies at 13.83 eV, where that polarisation's ε₁ rises through zero and ε₂, with the free electrons' part, is 0.74.", "Up to 8 eV, the mean ε₂ of the transitions between bands has a local peak of 54 at 0.6 eV. For light polarised in the direction in which the crystal conducts best, the ε₂ of the transitions between bands is already over 1 at 0.3 eV, the lowest energy that is looked at, so no onset is given. A clear window, in which it stays under 1 just above the plasmon, is looked for only where the plasmon lies under 5 eV.", "At 633 nm, depending on the polarisation, the reflectance runs from 68 to 76%, a contrast of 8 points.", "The absorption of a small sphere of it in water has no strong, clear peak between 0.5 and 5 eV, but rises to 112 μm² per μm³ by 5 eV. The sphere's plasmon needs ε₁ near −3.5 and a small ε₂.", "From 1.56 eV to 1.72 eV, ε₁ is negative for one polarisation and positive for another. But to count as hyperbolic it has to be larger in size than ε₂ in both, and no such range is 0.05 eV wide. Within that stretch it comes nearest at 1.64 eV, where ε is −25 + 27i at 6° from a and 1.8 + 32i along b.", "The remaining notes are on the crystal's structure and ground state.", "The crystal's structure is within 0.1 Å of space group Cmmm."]}, "run_times": {"this_property": ["r²SCAN single point with independent-particle optics (6 atoms, 600 k-points, 150-point k-mesh for the optics, 72 bands, k·p interpolation between the k-points): 62 s on 4 vCPUs (Intel Xeon)."]}}